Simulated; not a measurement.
{"formula": "Sr5PdAu2", "space_group": "I4/mcm", "property": "Bader charges", "method": {"name": "r²SCAN, with Bader's analysis of an all-electron density by linearised augmented plane waves (LAPW), on the structure that was relaxed by PAW", "program": "The DFT code, after a first analysis in the DFT code", "known_error": "LAPW is used since a first analysis by PAW showed a very flat density between the atoms. There a small change of the density can create, remove or multiply the electrons outside the atoms, and the DFT code warns that even a small error or strain can change an atom's charge by over 1 e. We give no figure for LAPW's own error, and these values are for one functional, one volume and one k-mesh, and for its default basis. A larger basis can still change or remove a faint maximum."}, "notes": ["A Bader charge is not an oxidation state: in a salt it's usually smaller, and in an alloy it also counts how the atoms share the space.", "Our own script averages the atoms' charges, and gives any maximum of the density on a bond between two like atoms of a non-metal or metalloid to those atoms.", "Electrons between the atoms, as in an electride, count as an atom's unless the density has a maximum there.", "The values leave out spin–orbit coupling."], "values": {"mean_charges_e": {"Sr": 1.19, "Pd": -2.4, "Au": -1.7}, "mean_basin_volumes_Å3": {"Sr": 24.4, "Pd": 56.2, "Au": 40.7}, "electrons_outside_the_atoms_per_formula_unit": 0.12}, "structure": {"cell": {"a": 8.181, "c": 15.685}, "sites": [["Sr", "4c", 0, 0, 0], ["Sr", "16l", 0.1742, 0.6742, 0.1439], ["Pd", "4a", 0, 0, 0.25], ["Au", "8h", 0.3768, 0.8768, 0]], "relaxed_in": "r²SCAN", "starting_structure": "a calculated one from the Alexandria database"}, "ground_state": {"method": "r²SCAN", "program": "dft", "energy_above_hull_meV_per_atom": 32, "magnetic_order": "none"}, "notes_on_the_results": {"notes": ["The density has maxima away from the nuclei, whose 0.12 electrons per formula unit belong to no atom.", "Those maxima are faint: on the way to a nearby nucleus the density falls by at most 0.82%. The charges of a formula unit's atoms add up to the electrons outside the atoms, and so depend on them too.", "No other run in this record confirms LAPW's figures."]}, "run_times": {"this_property": ["r²SCAN single point with Bader charges (16 atoms, 200 k-points): 14 s on 16 vCPUs (AMD EPYC).", "r²SCAN all-electron LAPW single point with Bader charges (16 atoms, 200 k-points): 3.9 min on 4 vCPUs (Intel Xeon).", "Together these used 19 vCPU-minutes."]}}